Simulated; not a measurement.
{"title": "Selective deposition: a molecule's loss from a full layer of Si(nBu)(OH)₃ [butyltrihydroxysilane] on bare TiN(100), by heat", "notation": "A star marks what is bound to the surface. Where an atom or a bond is called the face's, it may be the layer's.", "scope": "Only a few sorts of loss were searched, and “the by-product” is whatever leaves the layer. The molecule's going back as it came isn't among them. What a scission leaves on the metal wasn't followed further. No other isomer of what leaves was searched.", "series": [{"series": "Selective deposition: a molecule's loss from a layer of Si(nBu)(OH)₃ [butyltrihydroxysilane] on each surface, by heat", "what_changes": "the surface"}, {"series": "Selective deposition: a molecule's loss from a layer of each inhibitor on bare TiN(100), by heat", "what_changes": "the inhibitor"}], "method": {"slab": "The slab was cut from the bulk crystal, with 4 atomic layers. The lowest 2 are held at the bulk's places. Its pattern was then repeated in a wider cell. It carries a layer of SiC₄H₁₁O₃ from Si(nBu)(OH)₃, held by O–Ti bonds (Si(nBu)(OH)₃ → SiC₄H₁₁O₃* + ½ H₂), with 10 in the cell, or 5.6 per nm². Learned potentials proposed that packing, and it's full by our own criterion. For each sort of loss up to three molecules were tried, from the half that the potential finds better held (or the nearest pairs, for a disulfide), and the easiest is given. A weaker one may go sooner, and the last ones later. For this record DFT relaxed all but the 80 held atoms of the slab's 350 (Ti₈₀Si₁₀C₄₀H₁₁₀N₈₀O₃₀), in a periodic cell of 13.36 by 13.36 Å at 90° (1.78 nm²) that is 30 Å high.", "dft": "Plane-wave PAW DFT, with a cutoff of 540 eV (around which the plane waves fade out), a 2×2 mesh of k-points shifted from Γ by 0.5 and 0.5 of a step, Gaussian smearing of 0.2 eV and a dipole correction. Structures were converged on r²SCAN+rVV10's own forces, to 0.03 eV/Å unless a doubt says otherwise, by our optimiser, in which a learned potential only chooses the next point. Each energy is then a single point with a search for lower electronic states, magnetic ones included. The values in optB88-vdW, rev-vdW-DF2 and RPBE are such single points on r²SCAN+rVV10's structures, and not those methods' own minima or saddles. RPBE has no dispersion term, so can put a state that dispersion binds, as it does a large adsorbed molecule, far too high.", "search_for_reactions": "The sorts of reaction were chosen by rule, from the molecule's groups and the face's sites. Each was searched with the potential PET-MAD (PET-MAD-S 1.6, learned from r²SCAN without spin), with D3(BJ) added, from many conformers at a few sites of each kind, by climbing from half-made bonds and by driving them. DFT followed the likeliest paths of the likeliest sorts, going by their tops and by how firmly their products are held. A product is its own path's, and a lower one may lie at another site. A saddle has a negative curvature in DFT, and was followed down on both sides. No barrier was searched for between the layer and a path's own start. A lower path, or another reaction altogether, may exist.", "warnings": "The optimiser's points go through the program's interface for dynamics, which can warn of a trajectory's energy whenever the search jumps to an unrelated structure. A real change of electronic state at a given structure shows against its single point, and is then listed as a doubt.", "states": "All of these are r²SCAN+rVV10's, unless a key names another method. An atom's number is its place in the cell, and a bonded neighbour is any atom within about 1.3 times the sum of the covalent radii, which at a saddle can be a mere contact. Energies count from the surface before the step, with any arriving gas far away. An imaginary wavenumber is from DFT's curvature along a direction that the optimiser's model gave, so its size is a lower limit. The dipole is the whole cell's, and is positive where its positive end is on top. Lists of vibrations hold the other atoms still, and so can give a smaller imaginary one. Positions are those of the molecule and the atoms that hold it, with the vacuum along +z."}, "known_errors": ["This method's transition states missed our check against measurements: r²SCAN+rVV10 put 18 of 19, mostly of small molecules on silicon and metals, lower against the gas than experiments do, and was off by 0.38 eV on average (76% of their mean size, or 3.7 decades in a rate at 250 °C), and rev-vdW-DF2 by 0.30 eV (59%). A second check judged r²SCAN+rVV10's mean errors by pass marks that we fixed beforehand. Its measurements are mostly of small molecules, and its desorptions mostly of weakly bound ones, near 200 K. The 55 free-energy barriers to desorption from metals were 22% off, mostly too high, which passes, but is no better than guessing one value for all (rev-vdW-DF2 was 30% off, mostly too low, and misses). Without Au and Ag r²SCAN+rVV10's error is 32%, which would miss. The 31 on bare oxides and graphite were 18% off, which passes (rev-vdW-DF2 was 29% off, and misses). The 20 prefactors of desorption were 1.5 decades off, mostly too high, which only just passes, but is no better than guessing one value for all. The 16 free-energy barriers to a first reaction on metals were 26% off, mostly too low, which misses (rev-vdW-DF2 was 26% off, mostly too low, and misses). The 14 free-energy barriers to a layer's decomposition on metals were 51% off, mostly too high, which misses, and is no better than guessing one value for all (rev-vdW-DF2 was 50% off, and misses). The worst was four times too high, in a perfect layer that left its fragments no free site, and 3 more layers gave no value. The 10 chances that a precursor reacts at a collision were 4.2 decades off, too high in 8, which misses, and is no better than guessing one value for all (rev-vdW-DF2 was 4.0 decades off, too high in 8, and misses). About half of those references are our estimates from the dose that saturates a face, whereas the calculation is for its best site. The 12 chances that H₂ or CH₄ reacts at a collision with a metal were 1.6 decades off, too high in 12, which passes (rev-vdW-DF2 was 1.0 decades off, too high in 10, and passes). The 43 full layers' densities were 27% off, which misses. On metals the outcome was right for 42 of 43 molecules that react on heating, and 18 of 27 that leave whole, which misses. Another 5 of its slowest cases hadn't ended. No rate was checked for a precursor of Mo, Ru or Hf, on a native oxide, or for any precursor on a layer.", "Outside the rates, energies are electronic ones, extrapolated to no smearing, with no zero-point, thermal or entropy terms and no spin–orbit coupling. They hold for this slab and coverage, and the slab's size wasn't varied for this case.", "The layer is one small, perfect patch, and its neighbours' rearranging adds noise to every energy. A molecule beside a gap, a step or an earlier loss may go much sooner. One that has made further bonds to the face or to its neighbours, which this layer leaves out, may go much later.", "These are calculated steps on ideal slabs, and no forecast of whether or where a film grows, even where the methods agree. A rule that we built on such steps called 22 of 50 published cases of selective deposition rightly (44%), where always saying “no selectivity” gets 25."], "doubts": ["Some of these results are doubtful; see the notes after them."], "reactions": [{"sort": "Si–C scission, with which other bonds in the layer change too", "equation": "2 SiC₄H₁₁O₃* → SiC₄H₁₂O₃* + C₄H₁₀ + SiO₃*", "reacting_bonds": {"where_the_path's_search_began": "with the C brought to a Ti atom bonded to five N and one O, for the first molecule that was tried", "bonds_to_break": ["Si332–C336"], "pairs_that_the_search_drew_together": ["C336–Ti122"]}, "outcome": "One saddle was found on the path.", "doubts": ["Some of these results are doubtful; see the notes after them."], "values": [{"quantity": "energy of the highest saddle, from the surface before it", "eV": {"r²SCAN+rVV10": 1.79, "optB88-vdW": 1.72, "rev-vdW-DF2": 1.69, "RPBE": 1.62}, "agreement": "The slab's 3 methods with dispersion agree on the sign, and span 0.10 eV, or 6% of r²SCAN+rVV10's value. RPBE, without dispersion, has the same sign as r²SCAN+rVV10."}, {"quantity": "reaction energy with all the products on the surface, from the surface before it", "eV": {"r²SCAN+rVV10": 1.38, "optB88-vdW": 1.21, "rev-vdW-DF2": 1.27, "RPBE": 0.96}, "agreement": "The slab's 3 methods with dispersion agree on the sign, and span 0.17 eV, or 12% of r²SCAN+rVV10's value. RPBE, without dispersion, has the same sign as r²SCAN+rVV10."}], "states": [{"state": "the path's start", "is": "a minimum", "energy_eV": 0.03, "lengths_Å": {"Si332–C336": 1.86, "C336–Ti122": 5.15}, "other_bonds_since_the_reactants": "O214–H350 and H215–O289 formed, and O214–H215 and O349–H350 parted"}, {"state": "the saddle", "is": "a saddle", "energy_eV": 1.79, "lengths_Å": {"Si332–C336": 2.04, "C336–Ti122": 5.01}, "imaginary_wavenumber_per_cm": 973, "bonded_neighbours_Å": {"Ti122": "O213 1.99, N152 2.09, N143 2.10, N151 2.13, N157 2.13, N102 2.14", "Si332": "O349 1.58, O346 1.60, O347 1.63, C336 2.04", "C336": "H345 1.10, H344 1.11, H350 1.30, C335 1.54, Si332 2.04"}, "bader_charges_e": {"Ti122": 2.03, "Si332": 3.24, "C336": -0.73}, "work_function_eV": 3.45, "dipole_e_Å": -0.97, "other_bonds_since_the_reactants": "C336–H350 formed, and O349–H350 parted"}, {"state": "the path's end", "is": "a minimum", "energy_eV": 1.38, "lengths_Å": {"Si332–C336": 2.76, "C336–Ti122": 5.44}, "bonded_neighbours_Å": {"Ti122": "O213 1.95, N152 2.10, N143 2.10, N157 2.13, N151 2.13, N102 2.19", "Si332": "O349 1.57, O347 1.57, O346 1.58", "C336": "H344 1.09, H345 1.09, H350 1.11, C335 1.52"}, "bader_charges_e": {"Ti122": 2.04, "Si332": 3.2, "C336": 0.02}, "work_function_eV": 3.68, "dipole_e_Å": -1.2, "other_bonds_since_the_reactants": "O175–H348 and C336–H350 formed, and O347–H348 and O349–H350 parted"}], "vibrations_at_its_top": {"method": "r²SCAN+rVV10, harmonic, with imaginary wavenumbers written as negative", "moving_atoms": "CH4O2", "zero_point_energy_less_the_reactants_eV": -0.12, "wavenumbers_per_cm": [3134, 3039, 2922, 1585, 1413, 1273, 1204, 1175, 1016, 876, 780, 757, 709, 692, 588, 495, 408, 348, 290, 265, -908]}, "positions_Å": {"the saddle": "N102 2.67 1.33 10.26; Ti122 2.68 1.34 12.40; N143 4.67 0.68 12.32; N151 0.66 2.01 12.29; N152 3.34 3.32 12.26; N157 2.01 -0.68 12.29; O213 2.55 1.27 14.39; Si332 2.43 4.80 15.14; C335 2.10 3.90 18.18; C336 2.80 3.70 16.82; H344 3.64 4.41 16.78; H345 3.34 2.75 16.76; O346 3.81 5.12 14.41; O347 1.85 6.16 15.81; O349 1.33 4.08 14.26; H350 1.78 3.21 16.17", "the path's end": "N102 2.67 1.33 10.26; Ti122 2.68 1.34 12.45; N143 4.67 0.68 12.33; N151 0.66 2.01 12.29; N152 3.34 3.32 12.26; N157 2.01 -0.68 12.28; O213 2.50 1.27 14.39; Si332 2.41 5.08 14.90; C335 2.21 3.93 18.48; C336 3.12 3.83 17.26; H344 3.85 4.64 17.21; H345 3.66 2.89 17.22; O346 3.89 5.18 14.38; O347 1.86 6.28 15.75; O349 1.37 4.04 14.33; H350 2.48 3.77 16.36"}, "notes_on_the_results": {"doubts": ["By the path's start, H215–O289 formed, and O214–H215 and O349–H350 parted too. The energies include that.", "By the path's end, C336–H350 formed, and O347–H348 parted too. The energies include that."]}}], "rates": {"about": "Rates are by transition-state theory, from each named method's energies on r²SCAN+rVV10's structures, with a value for each temperature. The spread is the range of the methods' logarithms. rev-vdW-DF2 and optB88-vdW are close kin, so their agreement shows little. Gases are ideal, with their translation, rigid rotation, symmetry number and spin. Calculated vibrations are r²SCAN+rVV10's harmonic ones, of the whole molecule and of the surface's light atoms that it engages. A small imaginary one counts as real, and any under 50 cm⁻¹ is raised to that. Estimated vibrations come from a rule of ours, which turns a gas's rigid motions into soft vibrations and is fitted to calculated ones, so their prefactors are only typical ones. On 919 calculated states, most of them outside that fit, it misses the free energy's thermal part by 12% on average (about 13-fold in a rate at 280 °C), and by far more with bulky ligands, so it's shifted to match a like calculated state where there is one. “At once” marks a constant over kT/h, about 10¹³ s⁻¹, where this theory fails and no spread is given. A reaction's rate is how fast an unreacted site is converted for good, if that were its only reaction. A product can fall back until its by-product leaves, or until a further step uses it up, which is assumed to take a second. Only the time that a site spends unreacted is counted, so a rate can exceed that step's. Tunnelling, other conformers and a weakly bound molecule's free gliding are left out, so the spread isn't the whole error. These are single steps on an ideal face, and not rates of growth.", "celsius": [150, 250, 350, 450], "reactions": [{"equation": "2 SiC₄H₁₁O₃* → SiC₄H₁₂O₃* + C₄H₁₀ + SiO₃*", "note": "By r²SCAN+rVV10 at 150 °C its product mostly falls back, so its rate rests on the assumed further step, and would be higher if that is quicker, as when its parts move apart on the metal or one of them desorbs.", "vibrations": "calculated and estimated", "over_its_transition_state": {"log10_prefactor_per_second_at_250_C": 13.4, "arrhenius_activation_energy_eV_at_250_C": {"r²SCAN+rVV10": 1.72, "rev-vdW-DF2": 1.62, "optB88-vdW": 1.65}, "log10_rate_constant_per_second": {"r²SCAN+rVV10": [-7.1, -3.2, -0.5, 1.4], "rev-vdW-DF2": [-5.9, -2.2, 0.3, 2.1], "optB88-vdW": [-6.2, -2.5, 0.1, 1.9], "spread": [1.2, 1.0, 0.8, 0.7]}}}]}, "notes_on_the_results": {"doubts": ["In 2 SiC₄H₁₁O₃* → SiC₄H₁₂O₃* + C₄H₁₀ + SiO₃* nothing was followed to the gas. Its products lie where the path ended, which may be far above their lowest places. So the molecule may decompose nearly as fast as it crosses that top."]}, "run_times": ["r²SCAN+rVV10 relaxation, with the learned potential PET-MAD choosing the steps (350 atoms): 203 s on 32 vCPUs (AMD EPYC).", "r²SCAN+rVV10 single point, with a search for lower electronic states, 4 runs (350 atoms): 730 to 1,097 s each on 32 vCPUs (AMD EPYC, Intel Xeon).", "search for the step's paths with the learned potential PET-MAD and D3(BJ) (350 atoms): 16,938 s on 32 vCPUs (Intel Xeon).", "r²SCAN+rVV10 search for saddles and their ends in the DFT code, with the learned potential PET-MAD choosing the steps (350 atoms): 2,854 s on 32 vCPUs (AMD EPYC).", "rev-vdW-DF2 single point, with a search for lower electronic states (350 atoms): 293 s on 32 vCPUs (AMD EPYC).", "optB88-vdW single point, with a search for lower electronic states (350 atoms): 430 s on 32 vCPUs (AMD EPYC).", "RPBE single point, with a search for lower electronic states (350 atoms): 490 s on 32 vCPUs (AMD EPYC).", "rev-vdW-DF2 single points on 2 structures in the DFT code, with a search for lower electronic states (350 atoms): 813 s on 32 vCPUs (Intel Xeon).", "optB88-vdW single points on 2 structures in the DFT code, with a search for lower electronic states (350 atoms): 911 s on 32 vCPUs (AMD EPYC).", "RPBE single points on 2 structures in the DFT code, with a search for lower electronic states (350 atoms): 988 s on 32 vCPUs (Intel Xeon).", "r²SCAN+rVV10 force constants by finite differences in the DFT code, 4 runs (350 atoms): 2,497 to 3,070 s each on 32 vCPUs (AMD EPYC, Intel Xeon)."]}